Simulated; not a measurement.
{"formula": "NiInGaO4", "space_group": "Imma", "property": "Bader charges", "method": {"name": "r²SCAN+U (U = 2.4 eV on Ni), with Bader's analysis of the density", "program": "our DFT code", "known_error": "In our tests on over 100 crystals, our DFT code's and VASP's mean charges of an element differed by 0.01 e in the median, and by about 0.3 e at most, in perchlorates, where our DFT code's match a calculation with all the electrons."}, "notes": ["A Bader charge is not an oxidation state: in a salt it's usually smaller, and in an alloy it also counts how the atoms share the space.", "Our own script averages the atoms' charges, and gives any maximum of the density on a bond between two like atoms of a non-metal or metalloid to those atoms.", "The remaining notes are on the crystal's structure and ground state.", "In our tests on oxides of divalent Mn or Ni, the gap in r²SCAN with a U was mostly too narrow, by up to 1.8 eV.", "r²SCAN+U can choose the wrong magnetic order, or give one to a crystal that really has none."], "structure": {"cell": {"a": 5.998, "b": 6.157, "c": 8.508}, "sites": [["Ni", "4c", 0.25, 0.25, 0.25], ["In", "4a", 0, 0, 0], ["Ga", "4e", 0, 0.25, 0.6275], ["O", "8h", 0, 0.0074, 0.2524], ["O", "8i", 0.2499, 0.25, 0.4945]], "relaxed_in": "r²SCAN+U (U = 2.4 eV on Ni)", "starting_structure": "a calculated one from the Alexandria database"}, "values": {"mean_charges_e": {"Ni": 1.32, "In": 1.96, "Ga": 1.93, "O": -1.3}, "mean_basin_volumes_Å3": {"Ni": 8.8, "In": 10.8, "Ga": 9.1, "O": 12.5}}, "ground_state": {"method": "r²SCAN+U", "program": "our DFT code", "energy_above_hull_meV_per_atom": 43, "magnetic_order": "antiferromagnetic"}, "run_times": {"this_property": ["Our DFT code, r²SCAN+U single point with Bader charges (28 atoms, 144 k-points, spin-polarised): 57 s on 16 vCPUs (AMD EPYC)."]}}